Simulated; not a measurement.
{"formula": "Ca3Ag2Ge3", "space_group": "Cmcm", "property": "relaxed structure and formation energy", "method": {"name": "r²SCAN", "program": "dft", "known_error": "On alloys and other crystals with few anions or none in our tests, it missed measured formation enthalpies by 0.05 eV per atom and volumes by 1.5% on average. Its competing phases and elements may have used any of our builds. Put on one zero, their energies agreed within 0.13 meV per atom in nine of ten, but about one magnetic run in fifty ended in another state."}, "notes": ["A learned potential took the relaxation's first steps, and DFT finished it. No distortion of lower symmetry was looked for, except any that an order of spins or orbitals brings, so the crystal may be unstable against one.", "The hull is built from a list of measured and predicted phases of these elements, in the same method. Most of those were relaxed by a learned potential and then loosely by DFT, which in a few left the potential's cell as it was.", "In our tests the cohesive energies of 22 transition metals missed by 0.4 eV per atom on average, and a compound carries its elements' errors in proportion.", "The states at the Fermi level are averaged over about 0.1 eV.", "A label such as Ca1 counts that element's sites, in the structure's order.", "The formation energy is relative to fcc Ca, fcc Ag and diamond Ge.", "Our list of phases has no other structure of this formula, so none was compared."], "values": {"formation_energy_eV_per_atom": -0.554, "energy_above_hull_meV_per_atom": 34, "cohesive_energy_eV_per_atom": 3.51, "band_gap_eV": 0.0, "states_at_fermi_level_per_eV_per_atom": 0.37, "unenhanced_sommerfeld_coefficient_mJ_per_K2_per_mol_of_atoms": 0.88, "density_g_per_cm3": 5.12, "volume_Å3_per_atom": 22.45, "magnetic_order": "none", "dimensions_of_bonding": 3, "is_polar": false, "nearest_neighbours_Å": {"Ge–Ge": 2.48, "Ag–Ge": 2.63, "Ca–Ge": 3.13}, "neighbours": {"Ca1": "5 Ge (4 at 3.16 and 1 at 3.18 Å), 4 Ag at 3.28 Å and 6 Ca (2 at 3.62 and 4 at 3.89 Å)", "Ca2": "7 Ge at 3.13 to 3.46 Å, 4 Ag (2 at 3.14, 1 at 3.22 and 1 at 3.30 Å) and 4 Ca (1 at 3.62 and 3 at 3.89 Å)", "Ag": "4 Ge (2 at 2.63, 1 at 2.69 and 1 at 2.92 Å) and 6 Ca at 3.14 to 3.30 Å", "Ge1": "2 Ag at 2.69 Å (115° apart) and 7 Ca (4 at 3.13, 2 at 3.16 and 1 at 3.18 Å)", "Ge2": "1 Ge at 2.48 Å, 3 Ag (2 at 2.63 and 1 at 2.92 Å) and 6 Ca at 3.15 to 3.46 Å"}, "shortest_distances_of_other_pairs_Å": {"Ag–Ag": 3.79}, "lowest_mixture_of_other_formulas": [{"formula": "CaAgGe", "space_group": "Pnma", "share_of_atoms": 0.75, "formation_energy_eV_per_atom": -0.531, "structure_is_from": "the Materials Project"}, {"formula": "CaGe", "space_group": "Cmcm", "share_of_atoms": 0.25, "formation_energy_eV_per_atom": -0.757, "structure_is_from": "the Materials Project"}], "energy_above_that_mixture_meV_per_atom": 34}, "structure": {"cell": {"a": 4.474, "b": 10.819, "c": 14.839}, "sites": [["Ca", "4c", 0, 0.1295, 0.25], ["Ca", "8f", 0, 0.4052, 0.1113], ["Ag", "8f", 0, 0.2981, 0.5971], ["Ge", "4c", 0, 0.8358, 0.25], ["Ge", "8f", 0, 0.1022, 0.0378]], "relaxed_in": "r²SCAN", "before_relaxation": {"source": "a calculated one from the Alexandria database", "space_group": "Cmcm", "cell": {"a": 4.507, "b": 10.915, "c": 14.907}, "sites": [["Ca", "4c", 0, 0.1326, 0.25], ["Ca", "8f", 0, 0.4082, 0.1119], ["Ag", "8f", 0, 0.2957, 0.5968], ["Ge", "4c", 0, 0.8401, 0.25], ["Ge", "8f", 0, 0.1031, 0.0379]]}}, "notes_on_the_results": {"notes": ["No moments survive from a start with parallel spins."]}, "run_times": {"relaxation_and_ground_state": ["The learned potential PET-MAD, first guess at the structure, which DFT may not use (16 atoms): 14 s on 4 vCPUs (AMD EPYC).", "r²SCAN single point, 2 runs (16 atoms): 29 s (96 k-points, light settings) and 42 s (30 k-points, spin-polarised) on 4 vCPUs (Intel Xeon).", "r²SCAN single point, 2 runs (16 atoms): 25 s (96 k-points, spin-polarised, light settings) and 29 s (288 k-points) on 16 vCPUs (Intel Xeon).", "r²SCAN relaxation (16 atoms, 120 k-points, 6 steps): 45 s on 16 vCPUs (Intel Xeon).", "r²SCAN single point with band energies (16 atoms, 180 k-points, bands at 150 k-points): 59 s on 16 vCPUs (Intel Xeon).", "Together these used 48 vCPU-minutes."]}}